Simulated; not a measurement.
{"formula": "La2Au3Zn2", "space_group": "Cmcm", "property": "electric field gradients and quadrupole couplings", "method": {"name": "r²SCAN", "program": "dft", "known_error": "These runs use's own PAW data, which differ from the ground state's."}, "notes": ["The gradients are for atoms at rest. Vzz is the tensor's principal value of largest size. A coupling is the size of eQVzz/h, for the isotope's tabulated quadrupole moment Q (Stone, IAEA, INDC(NDS)-0833, 2021). A site's number counts its element's sites in the structure's order.", "Spin–orbit coupling is left out, which can move the gradients at and beside Au. In our tests it moved some heavy elements' by next to nothing, and Bi's in Bi₂Se₃ by over half."], "caution": "Some of these results are doubtful; see the notes after them.", "structure": {"cell": {"a": 4.242, "b": 19.84, "c": 7.513}, "sites": [["La", "4c", 0, 0.0589, 0.25], ["La", "4c", 0, 0.8415, 0.25], ["Au", "4c", 0, 0.2249, 0.25], ["Au", "8f", 0, 0.4345, 0.0588], ["Zn", "8f", 0, 0.3091, 0.5639]], "relaxed_in": "r²SCAN", "starting_structure": "a calculated one from the Alexandria database"}, "values": {"sites": {"La1": {"Vzz_1e21_V_per_m2": 2.38, "asymmetry": 0.11, "isotope": "139La", "quadrupole_coupling_size_MHz": 11.9, "highest_NQR_line_MHz": 2.54}, "La2": {"Vzz_1e21_V_per_m2": -9.15, "asymmetry": 0.96, "isotope": "139La", "quadrupole_coupling_size_MHz": 45.6, "highest_NQR_line_MHz": 8.79}, "Au1": {"Vzz_1e21_V_per_m2": 18.1, "asymmetry": 0.31, "Vzz_axis": "along b", "isotope": "197Au", "quadrupole_coupling_size_MHz": 239, "highest_NQR_line_MHz": 121}, "Au2": {"Vzz_1e21_V_per_m2": -32.6, "asymmetry": 0.94, "Vzz_axis": "at 14° to its shortest bond (to Zn)", "isotope": "197Au", "quadrupole_coupling_size_MHz": 431, "highest_NQR_line_MHz": 245}, "Zn": {"Vzz_1e21_V_per_m2": -4.15, "asymmetry": 0.44, "isotope": "67Zn", "quadrupole_coupling_size_MHz": 12.2, "highest_NQR_line_MHz": 3.54}}}, "ground_state": {"method": "r²SCAN", "program": "dft", "energy_above_hull_meV_per_atom": 15, "magnetic_order": "none"}, "notes_on_the_results": {"notes": ["By Löwdin's projections in the DFT code, Au1's d orbitals hold 9.69 electrons, and dxy + dx²−y² − (dxz + dyz)/2 − dz² is +0.02, with z along the axis of Vzz; Au2's d orbitals hold 9.62 electrons, and dxy + dx²−y² − (dxz + dyz)/2 − dz² is −0.01, with z along the axis of Vzz. These counts move charge from anions to cations, so they compare only between sites with like neighbours, and to about 0.03 electron. A positive imbalance makes Vzz more positive, but uneven p orbitals, which aren't counted, often outweigh it.", "The gradient at Au1 and Au2 is less sure than the known error says. Those of linear gold(I) were 11 to 38% too small, and those of square-planar gold(III) up to 1.9 mm/s off, most of all where the measured one is near zero.", "At La1, La2 and Zn, a coarser mesh of k-points may change the gradient by up to a quarter, or by 0.04 × 10²¹ V/m² where it is small.", "Where the asymmetry is near 1, Vzz's sign and axis say little."]}, "run_times": {"this_property": ["r²SCAN single point with electric field gradients (14 atoms, 756 k-points): 3.9 min on 4 vCPUs (Intel Xeon).", "r²SCAN single point with electric field gradients on a coarser k-mesh as a check (14 atoms, 320 k-points): 45 s on 4 vCPUs (Intel Xeon).", "r²SCAN single point (14 atoms, 320 k-points): 21 s on 16 vCPUs (AMD EPYC).", "Together these used 24 vCPU-minutes."]}}